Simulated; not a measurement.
{"material": "amorphous SiO₂/largely crystalline HfO₂ with an oxide layer of 50% Ba and 50% W", "family": "dipole layers between amorphous silica and largely crystalline hafnia", "design": {"dopant": "Ba", "codopant": "W", "share": 50}, "added_cations_1e14_per_cm2": {"Ba": 3.63, "W": 3.63}, "method": "Learned potentials made this structure. NEP89 quenched the two films, and PET-MAD relaxed them, and then, with every mass set to 25 u, melted the middle of the stack at 5000 K, held it at 3200 K for 4.5 ps, cooled it to 1400 K in 9 ps and then to 100 K, and relaxed it. r²SCAN at 500 eV (PAW, Γ point, dipole correction) then relaxed it for up to 12 steps, towards 0.12 eV/Å. Atoms tagged 0 stayed where the potentials put them, and those tagged 2 moved as one body. The undoped stacks' and crystalline oxides' values were calculated beforehand in the DFT code, with the same PAW files. A threshold shift is the vacuum step of a blank, which is the same stack with a layer of HfO₂, less this stack's.", "check_against_measurements": "This method missed its check: for six elements, differences between mean shifts were 0.32 V off, where 0.25 was allowed and predicting no change gives 0.44. That supports a large change's direction, and not its size. The other quantities are unchecked. No measured shift was compared for Ba. No measured shift was compared for W.", "limits": "There is no silicon channel, gate metal or fixed charge, and the layer was put at the interface by hand. The potentials have no explicit long-range electrostatics. PET-MAD's energies favour large dipoles more than r²SCAN's do, so it probably exaggerates differences between layers. The slab's free faces can set its gap. The melt's height is fixed by an assumed volume for each oxide, which the added thickness mostly repeats.", "note": "This is one small glass. Its step scatters from glass to glass by 0.6 to 1.2 V, depending on the layer, so only the mean of many is a prediction. A state's shares are as the DFT code divides it among the atoms, and another division would give other shares.", "zero_of_the_shifts": "The blank only adds HfO₂ to HfO₂, which should shift nothing, yet its vacuum step lies 0.26 ± 0.05 V from that of the stack with no layer, for an unknown cause. So the zero of these shifts is unsure by about that much, and those from the blank were mostly more negative than the measured ones.", "threshold_shift_of_all_cells_V": {"mean": -0.804, "standard_error": 0.086, "cells": 128, "mean_from_the_stack_with_no_layer": -0.54}, "r2SCAN": {"vacuum_step_hafnia_less_silica_eV": -0.164, "slab_gap_eV": 2.841, "highest_filled_state_shares": {"O": 0.95, "Si": 0.0, "Hf": 0.05, "W": 0.0, "Ba": 0.0}, "lowest_empty_state_shares": {"O": 0.4, "Si": 0.0, "Hf": 0.03, "W": 0.56, "Ba": 0.01}, "threshold_shift_V": -0.843, "largest_force_left_eV_per_angstrom": 0.118, "dopants": {"Ba": {"effective_coordination_number": 4.67, "oxygen_bond_angstrom": 2.641, "share_of_its_oxygens_on_Si": 0.29, "share_of_its_oxygens_on_Hf": 0.35}, "W": {"effective_coordination_number": 4.24, "oxygen_bond_angstrom": 1.818, "share_of_its_oxygens_on_Si": 0.11, "share_of_its_oxygens_on_Hf": 0.5}}, "Si_O_Si_bridges": 45, "oxygens_on_one_Si": 6, "O_O_bonds": 0}, "structure_from_the_learned_potentials": {"cell_angstrom": [10.5, 10.5, 30.0], "elements": "O Si O Si O O O O O O Si O Si O O O O Si O Si O O O Si O O Si O O O O Si Si Si O O Si O Si O O O O O O O Si Si Si O Si O Si Si O Si O O O O Si O Si Si O O O O O O Si O O Hf O O Hf Hf Hf Hf O Hf O O Hf O Hf Hf Hf Hf O Hf O O O Hf O O Hf Hf O O O O O O O O O O O Hf Hf O O O O O Hf O Hf Hf O Hf Hf O O O Hf O O O O O O O Hf O O O O O O O W O O W O O W O O Ba Ba O O O O Ba O O W O O O Ba O", "tags": "011100111010010010100100011001100000111000110001110100000111101111111011211212222112122221111221122112222122121211212221211211122221121111121211111111111111111111111111", "positions_angstrom": [[3.092, 1.121, 7.488], [1.055, 9.314, 10.584], [5.467, 5.902, 9.479], [6.093, 9.119, 10.893], [2.183, 6.984, 5.697], [3.866, 6.94, 7.738], [1.827, 2.321, 9.406], [0.13, 8.092, 10.042], [3.045, 1.246, 11.401], [9.058, 6.115, 8.406], [3.451, 10.253, 11.96], [5.565, 9.463, 7.33], [1.804, 0.98, 8.454], [10.242, 5.682, 10.534], [3.583, 2.873, 5.674], [0.832, 9.074, 6.336], [9.613, 1.429, 9.769], [8.568, 6.41, 6.896], [1.706, 10.144, 9.354], [7.041, 9.083, 7.892], [3.903, 4.361, 7.971], [3.218, 7.804, 14.89], [1.005, 6.893, 8.009], [4.42, 4.039, 6.457], [9.868, 6.897, 6.007], [5.839, 7.653, 11.521], [7.146, 1.146, 11.723], [9.535, 0.22, 5.328], [8.294, 2.97, 7.957], [0.638, 2.258, 11.772], [4.697, 9.892, 10.944], [8.001, 0.454, 5.86], [0.483, 0.132, 6.062], [3.167, 1.306, 5.883], [6.786, 10.088, 5.122], [8.024, 4.979, 6.273], [3.236, 5.318, 11.593], [7.546, 5.861, 11.22], [8.923, 4.976, 11.207], [7.524, 7.674, 7.138], [7.779, 2.079, 5.682], [0.487, 0.898, 7.509], [6.874, 8.919, 9.477], [0.726, 7.8, 13.885], [7.997, 10.326, 7.389], [5.934, 3.531, 6.664], [3.774, 6.914, 6.093], [8.337, 2.391, 9.458], [2.061, 2.432, 11.005], [2.313, 9.097, 11.575], [7.532, 3.424, 6.606], [4.86, 5.25, 11.859], [3.947, 5.738, 8.844], [5.308, 9.598, 5.733], [4.627, 8.132, 5.382], [0.841, 7.464, 6.485], [4.285, 0.281, 5.316], [7.082, 1.577, 10.11], [7.137, 9.972, 11.807], [0.0, 10.185, 11.497], [9.984, 1.212, 11.339], [4.343, 5.45, 5.629], [10.393, 6.685, 9.23], [5.962, 6.125, 11.008], [8.56, 3.664, 10.409], [2.566, 6.278, 12.652], [2.707, 3.782, 11.643], [2.914, 5.833, 10.073], [8.688, 1.414, 12.273], [1.712, 0.873, 5.251], [2.031, 6.897, 14.071], [6.074, 1.842, 12.593], [3.8, 3.069, 22.871], [1.462, 4.954, 19.586], [5.195, 1.212, 21.108], [9.0, 8.315, 24.825], [3.85, 10.169, 20.738], [10.297, 3.064, 24.454], [2.386, 8.316, 23.353], [5.049, 3.064, 24.455], [6.521, 10.064, 23.063], [6.7, 8.046, 19.432], [2.621, 8.359, 21.184], [9.05, 6.564, 22.868], [9.231, 9.972, 20.781], [9.0, 1.317, 24.825], [10.297, 6.564, 24.453], [10.298, 10.063, 24.454], [7.634, 1.314, 23.35], [1.299, 8.292, 19.296], [10.326, 9.889, 18.762], [3.999, 2.824, 20.747], [6.048, 8.345, 14.731], [9.049, 10.063, 22.868], [3.751, 8.317, 24.829], [4.037, 6.796, 20.736], [0.241, 6.489, 19.217], [3.751, 4.821, 24.83], [2.385, 4.818, 23.354], [2.521, 6.319, 16.867], [5.128, 8.593, 20.677], [0.942, 4.815, 24.876], [3.751, 1.318, 24.828], [9.001, 4.816, 24.826], [1.272, 6.566, 23.065], [2.796, 6.768, 19.174], [9.051, 3.065, 22.867], [6.194, 8.314, 24.874], [0.038, 4.87, 21.127], [6.522, 3.064, 23.065], [5.565, 6.358, 19.6], [5.048, 10.064, 24.455], [1.097, 1.264, 19.027], [7.834, 8.274, 21.209], [6.193, 1.314, 24.876], [10.065, 1.533, 17.522], [1.272, 3.065, 23.066], [1.272, 10.066, 23.066], [7.635, 4.814, 23.35], [7.878, 1.251, 21.25], [2.384, 1.316, 23.354], [9.254, 6.478, 20.737], [8.132, 6.758, 19.065], [7.634, 8.315, 23.35], [6.697, 1.538, 19.608], [3.037, 4.778, 20.995], [2.075, 4.664, 17.735], [3.8, 10.066, 22.87], [5.048, 6.564, 24.454], [6.521, 6.564, 23.063], [3.801, 6.567, 22.87], [5.524, 3.183, 19.522], [7.856, 9.987, 19.192], [0.943, 8.315, 24.878], [3.117, 2.17, 18.956], [10.364, 1.143, 20.688], [9.397, 3.141, 20.79], [8.187, 2.884, 19.261], [10.406, 8.351, 20.869], [0.943, 1.314, 24.878], [8.254, 6.321, 15.055], [6.193, 4.813, 24.876], [2.595, 1.339, 21.251], [2.455, 10.079, 19.219], [3.834, 1.013, 17.564], [3.579, 10.452, 13.519], [4.684, 2.163, 16.587], [8.873, 0.222, 17.555], [9.193, 4.676, 12.783], [0.577, 3.154, 19.445], [4.932, 8.254, 16.043], [4.066, 9.895, 16.441], [8.033, 4.819, 21.242], [8.667, 8.47, 13.741], [4.357, 2.638, 13.942], [9.065, 9.836, 16.039], [4.55, 6.528, 16.648], [6.068, 8.454, 17.454], [7.351, 1.156, 17.465], [6.893, 4.729, 17.929], [6.485, 4.31, 14.305], [1.546, 8.013, 17.269], [8.194, 4.678, 14.418], [8.801, 3.666, 15.68], [5.013, 0.276, 18.824], [2.078, 1.051, 17.035], [1.574, 9.846, 15.213], [1.872, 5.654, 15.098]]}, "structure_after_r2SCAN": {"cell_angstrom": [10.5, 10.5, 30.0], "elements": "O Si O Si O O O O O O Si O Si O O O O Si O Si O O O Si O O Si O O O O Si Si Si O O Si O Si O O O O O O O Si Si Si O Si O Si Si O Si O O O O Si O Si Si O O O O O O Si O O Hf O O Hf Hf Hf Hf O Hf O O Hf O Hf Hf Hf Hf O Hf O O O Hf O O Hf Hf O O O O O O O O O O O Hf Hf O O O O O Hf O Hf Hf O Hf Hf O O O Hf O O O O O O O Hf O O O O O O O W O O W O O W O O Ba Ba O O O O Ba O O W O O O Ba O", "tags": "011100111010010010100100011001100000111000110001110100000111101111111011211212222112122221111221122112222122121211212221211211122221121111121211111111111111111111111111", "positions_angstrom": [[3.092, 1.121, 7.488], [1.06, 9.289, 10.559], [5.478, 5.916, 9.453], [6.13, 9.072, 10.895], [2.183, 6.984, 5.697], [3.866, 6.94, 7.738], [1.852, 2.292, 9.425], [0.094, 8.093, 10.021], [2.999, 1.1, 11.424], [9.058, 6.115, 8.406], [3.466, 10.114, 11.941], [5.565, 9.463, 7.33], [1.804, 0.98, 8.454], [10.276, 5.651, 10.506], [3.583, 2.873, 5.674], [0.832, 9.074, 6.336], [9.648, 1.397, 9.757], [8.568, 6.41, 6.896], [1.706, 10.121, 9.323], [7.041, 9.083, 7.892], [3.903, 4.361, 7.971], [3.281, 7.434, 14.872], [1.005, 6.893, 8.009], [4.42, 4.039, 6.457], [9.868, 6.897, 6.007], [5.913, 7.606, 11.524], [7.155, 1.098, 11.698], [9.535, 0.22, 5.328], [8.294, 2.97, 7.957], [0.655, 2.24, 11.777], [4.708, 9.8, 10.907], [8.001, 0.454, 5.86], [0.483, 0.132, 6.062], [3.167, 1.306, 5.883], [6.786, 10.088, 5.122], [8.024, 4.979, 6.273], [3.315, 5.191, 11.571], [7.595, 5.815, 11.177], [8.969, 4.929, 11.186], [7.524, 7.674, 7.138], [7.779, 2.079, 5.682], [0.487, 0.898, 7.509], [6.899, 8.891, 9.468], [0.753, 7.475, 13.92], [7.997, 10.326, 7.389], [5.934, 3.531, 6.664], [3.774, 6.914, 6.093], [8.366, 2.352, 9.445], [2.096, 2.341, 11.029], [2.321, 8.978, 11.516], [7.532, 3.424, 6.606], [4.938, 5.185, 11.822], [3.947, 5.738, 8.844], [5.308, 9.598, 5.733], [4.627, 8.132, 5.382], [0.841, 7.464, 6.485], [4.285, 0.281, 5.316], [7.116, 1.528, 10.077], [7.169, 9.93, 11.797], [0.046, 10.175, 11.496], [10.0, 1.193, 11.338], [4.343, 5.45, 5.629], [10.392, 6.677, 9.226], [6.011, 6.087, 10.98], [8.608, 3.621, 10.389], [2.597, 6.104, 12.62], [2.84, 3.645, 11.626], [2.932, 5.75, 10.078], [8.69, 1.415, 12.245], [1.712, 0.873, 5.251], [2.066, 6.577, 14.082], [6.028, 1.771, 12.51], [4.044, 2.473, 22.842], [1.68, 4.379, 19.539], [5.424, 0.622, 21.076], [9.244, 7.72, 24.796], [4.079, 9.581, 20.717], [10.541, 2.468, 24.425], [2.63, 7.721, 23.324], [5.293, 2.469, 24.426], [6.765, 9.469, 23.034], [6.906, 7.464, 19.382], [2.854, 7.769, 21.15], [9.294, 5.968, 22.839], [9.439, 9.39, 20.756], [9.244, 0.722, 24.796], [10.541, 5.968, 24.424], [10.542, 9.468, 24.425], [7.878, 0.719, 23.321], [1.51, 7.728, 19.288], [10.523, 9.332, 18.765], [4.241, 2.248, 20.734], [6.137, 7.814, 14.67], [9.293, 9.468, 22.839], [3.995, 7.722, 24.8], [4.248, 6.205, 20.689], [0.455, 5.916, 19.184], [3.995, 4.225, 24.801], [2.629, 4.222, 23.325], [2.602, 5.797, 16.823], [5.346, 8.005, 20.619], [1.185, 4.219, 24.847], [3.995, 0.722, 24.799], [9.245, 4.22, 24.797], [1.516, 5.971, 23.036], [3.001, 6.187, 19.123], [9.295, 2.469, 22.838], [6.438, 7.718, 24.845], [0.276, 4.301, 21.089], [6.766, 2.468, 23.036], [5.782, 5.771, 19.562], [5.292, 9.468, 24.426], [1.335, 0.692, 19.049], [8.054, 7.686, 21.164], [6.437, 0.718, 24.847], [10.309, 0.96, 17.491], [1.516, 2.469, 23.037], [1.516, 9.471, 23.036], [7.879, 4.219, 23.321], [8.106, 0.645, 21.219], [2.628, 0.72, 23.325], [9.473, 5.902, 20.702], [8.348, 6.191, 19.022], [7.878, 7.719, 23.322], [6.924, 0.963, 19.594], [3.272, 4.192, 20.944], [2.194, 4.112, 17.646], [4.044, 9.47, 22.841], [5.292, 5.968, 24.425], [6.765, 5.968, 23.034], [4.044, 5.972, 22.841], [5.773, 2.615, 19.523], [8.057, 9.412, 19.145], [1.187, 7.719, 24.849], [3.365, 1.624, 18.953], [10.596, 0.559, 20.689], [9.643, 2.562, 20.771], [8.432, 2.286, 19.243], [10.628, 7.774, 20.856], [1.187, 0.718, 24.849], [8.406, 5.92, 15.211], [6.437, 4.218, 24.847], [2.825, 0.754, 21.213], [2.679, 9.504, 19.197], [4.072, 0.488, 17.543], [3.633, 10.266, 13.499], [4.92, 1.647, 16.564], [9.093, -0.326, 17.543], [9.256, 4.622, 12.75], [0.809, 2.572, 19.428], [5.038, 7.724, 16.001], [4.254, 9.393, 16.413], [8.262, 4.232, 21.194], [8.701, 8.05, 13.778], [4.395, 2.44, 14.058], [9.27, 9.304, 16.013], [4.617, 5.982, 16.512], [6.184, 7.848, 17.412], [7.577, 0.612, 17.438], [7.141, 4.148, 17.947], [6.64, 3.962, 14.357], [1.706, 7.509, 17.261], [8.349, 4.346, 14.426], [9.048, 3.23, 15.544], [5.232, -0.283, 18.786], [2.313, 0.552, 17.051], [1.679, 9.507, 15.188], [1.926, 5.258, 15.011]]}, "run_times": ["melt and quench of 2 cells with the learned potential PET-MAD, 64 runs (168 atoms): 2,217 to 6,016 s each on 4 vCPUs (AMD EPYC, Intel Xeon).", "r²SCAN relaxation, 128 runs (168 atoms): 144 to 1,282 s each on 16 vCPUs (AMD EPYC, Intel Xeon).", "HSE06 single point, 4 runs (168 atoms): 447 to 1,241 s each on 16 vCPUs (AMD EPYC, Intel Xeon)."]}